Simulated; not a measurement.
{"formula": "Ba2V4Te3O18", "space_group": "C2/c", "property": "an insulator's quasiparticle gap, as photoemission measures it", "method": {"name": "G₀W₀, starting from the crystal as relaxed in r²SCAN", "program": "dft", "settings": {"start": "PBE"}, "as_run": ["G₀W₀ from PBE, by the DFT code, on the structure that r²SCAN relaxed in the DFT code, with the screening's full dependence on frequency and without spin–orbit coupling or phonons."], "by_quantity": ["band gap, least direct gap: G₀W₀ from PBE"], "in_general": "One step of many-body perturbation theory corrects a starting functional's band edges for screened exchange and correlation. Excitons, phonons and spin–orbit coupling, which usually lower absorption edges, are left out. Started from r²SCAN it averaged 0.1 eV above 24 simple solids' measured gaps, and started from HSE06 0.3, scattering by 0.2. Those tests extrapolated the basis, where this calculation takes the DFT code's correction for it, and their errors needn't hold where compact d or f levels form a band edge. The DFT code calculates the quasiparticle levels. Our own scripts extrapolate them in k-points, apply the DFT code's correction for the incomplete basis, interpolate the corrections onto the crystal's denser bands, and for heavy atoms may estimate spin–orbit coupling from its effect in r²SCAN.", "caveats": ["One step of GW depends on its start. From PBE it usually leaves gaps too narrow, most with shallow filled d levels, or where it more than doubles PBE's gap."]}, "notes": ["G₀W₀ from PBE, by the DFT code, on the structure that r²SCAN relaxed in the DFT code, with the screening's full dependence on frequency and without spin–orbit coupling or phonons."], "caution": "Some of these results are doubtful; see the notes after them.", "values": {"band_gap_by_G₀W₀_from_PBE_in_eV": 4.67, "least_direct_gap_by_G₀W₀_from_PBE_in_eV": 4.7, "excess_of_the_least_direct_gap_over_the_band_gap_by_G₀W₀_from_PBE_in_eV": 0.03}, "structure": {"cell": {"a": 19.897, "b": 5.672, "c": 14.824, "beta": 99.09}, "sites": [["Ba", "8f", 0.1648, 0.0761, 0.2937], ["V", "8f", 0.0169, 0.1014, 0.101], ["V", "8f", 0.2264, 0.0269, 0.0881], ["Te", "4e", 0, 0.635, 0.25], ["Te", "8f", 0.1102, 0.3965, 0.9681], ["O", "8f", 0.0264, 0.1814, 0.9822], ["O", "8f", 0.0442, 0.1438, 0.6848], ["O", "8f", 0.054, 0.2205, 0.3764], ["O", "8f", 0.0793, 0.278, 0.1483], ["O", "8f", 0.0909, 0.3157, 0.843], ["O", "8f", 0.167, 0.1209, 0.9872], ["O", "8f", 0.1962, 0.1863, 0.6443], ["O", "8f", 0.1942, 0.4258, 0.4359], ["O", "8f", 0.2371, 0.252, 0.1593]], "relaxed_in": "r²SCAN", "starting_structure": "a measured one from the Crystallography Open Database"}, "notes_on_the_results": {"notes": ["Band gap by G₀W₀: 4.67 eV, indirect, from the zone-boundary point k = (1, 0, 0) to a point near k = (0, 0.2, 0). The least direct gap is 4.70 eV, at the zone-boundary point k = (0.5, 0.5, 0). Other k-points, in another valley or along a flat band, lie so near an edge in energy that whether the gap is direct is too close to tell. Taken at face value, the valence band is about as high at the zone-boundary point k = (0.5, 0.5, 0) as at the zone-boundary point k = (1, 0, 0), and the conduction band is 0.03 eV higher at the zone-boundary point k = (0.5, 0.5, 0) than at a point near k = (0, 0.2, 0). In r²SCAN the valence-band top is at the zone-boundary point k = (0.5, 0.5, 0), where G₀W₀'s band is too near its own top to tell which is higher. Here k is in the reciprocal axes of the conventional cell.", "In PBE, G₀W₀'s two edge states lie 2.91 eV apart. With bare exact exchange in place of PBE's exchange and correlation they would lie 14.0 eV apart, so screening takes back 9.3 eV. The quasiparticles' weights Z are 0.74 at the top and 0.73 at the bottom.", "Convergence: 10 k-points, with the screening and the empty bands cut off at 100 eV, give an unconverged 4.88 eV between the final edge states. Extrapolating the mesh, from 3 and 10 points, changes that by −0.02 eV. The DFT code's own correction for the incomplete basis, taken from two further runs on that finer mesh, one without it and one with it and with the program's own choice of bands and screening cutoff, changes those states' separation by −0.20 eV. An edge lies between the mesh's points, where the correction is interpolated. The numerical error is about ±0.25 eV, mostly from the basis. That error's share from the basis isn't measured for this crystal, but is taken as 40% of the correction, and at least 0.25 eV.", "The compact d levels of V converge very slowly with the basis in GW, so where they form a band edge, the gap rests on the DFT code's correction for that basis, and may be off by a few tenths of an eV. But its accuracy isn't established for V, where the error may be larger. Spin–orbit coupling changes r²SCAN's gap by under 0.02 eV."], "on_the_method": {"caveats": ["The compact d levels of V converge very slowly with the basis in GW, so where they form a band edge, the gap rests on the DFT code's correction for that basis, and may be off by a few tenths of an eV. But its accuracy isn't established for V, where the error may be larger.", "An edge lies between the mesh's points, where the correction is interpolated. The numerical error is about ±0.25 eV, mostly from the basis. That error's share from the basis isn't measured for this crystal, but is taken as 40% of the correction, and at least 0.25 eV."], "uncertainty_of_the_calculation": {"band gap": "0.25 eV"}}}, "run_times": {"this_calculation": ["G₀W₀@PBE quasiparticle energies with their ground state (54 atoms, 3 k-points, 2,104 bands, 100 eV screening cutoff): 23 min on 16 vCPUs (Intel Xeon).", "G₀W₀@PBE quasiparticle energies with their ground state (54 atoms, 10 k-points, 2,104 bands, 100 eV screening cutoff): 27 min on 60 vCPUs (AMD EPYC).", "G₀W₀@PBE quasiparticle energies without the basis correction, with their ground state (54 atoms, 10 k-points, 2,104 bands, 100 eV screening cutoff): 3.4 min on 60 vCPUs (Intel Xeon).", "G₀W₀@PBE quasiparticle energies with the basis correction, with their ground state (54 atoms, 10 k-points, 1,326 bands, 100 eV screening cutoff): 60 s on 60 vCPUs (Intel Xeon).", "r²SCAN single point with band energies, 2 runs (54 atoms, 15 k-points, bands at 1 k-point): 31 to 34 s each on 16 vCPUs (Intel Xeon).", "r²SCAN+SOC single point with band energies (54 atoms, 15 k-points, with a search for the band edges over many further k-points): 73 s on 16 vCPUs (AMD EPYC).", "Together these used 38 vCPU-hours."]}}